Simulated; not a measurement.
{"formula": "ZnV2O6", "space_group": "C2/m", "property": "doping limits", "method": {"name": "r²SCAN supercells of the charged native defects, at one k-point, corrected for their size, and set against HSE06's band edges, with the energies of some that come near setting a limit from a larger supercell of 144 atoms", "program": "VASP 6.6.1, with our DFT code for the band edges and the permittivity, and pydefect 0.10.1 for the correction", "known_error": "Where two crystals' limits differed by 0.75 eV or more, the one with the lower value had reached the higher measured carrier density in 26 of 26 p-type pairs, mostly against three oxides, and 36 of 47 n-type ones, and in wide gaps the limits can be too hopeful by 0.7 eV or more."}, "notes": ["The limits are from vacancies of Zn, V and O; interstitial Zn, V and O; the antisites O on Zn, O on V, Zn on O, V on O, V on Zn and Zn on V. Net charges are in brackets, with any spin. With its electrons paired, each is taken at its usual charges, or, if it has none, at growing charges of both signs, up to one that is too great for it, and beyond 4 only as far as its ions' full charges lead. Unpaired electrons are tried where one of those states has a level for them. A listed state needn't be the defect's stable one anywhere in the gap, and at a high charge may include carriers that the host traps beside it. The supercell has 72 atoms, and its images lie 9.6 Å apart. There, at one mean-value k-point, away from Γ, VASP relaxed 135 defect structures with PBEsol, and then, with r²SCAN, each defect's best at each charge that it held. A relaxation stops, often at its first step in the second functional, once it is predicted to gain under 4 meV more in the first or 8 meV in the second, and that gain is counted. One that runs out of steps may have up to 50 meV left. The size correction (after Kumagai and Oba) uses a static permittivity of 10 to 27 by axis.", "A limit is the Fermi level at which the first of these native defects costs nothing, and says nothing of whether a dopant dissolves or is shallow.", "The remaining notes are on the crystal's structure and ground state.", "A measured crystal that otherwise matches it is reported with a distortion to a lower symmetry, which the calculated one lacks.", "In our tests on thirteen oxides of pentavalent V, the gap in r²SCAN was from 13% narrower than the measured one to 30% wider, and more often wider."], "caution": "Some of these results are doubtful; see the notes after them.", "values": {"host_band_gap_eV": 3.81, "p_type_limit_above_valence_band_eV": 1.75, "n_type_limit_below_conduction_band_eV": 0.7, "growth_for_these_limits": "the best for each doping"}, "structure": {"cell": {"a": 9.265, "b": 3.478, "c": 6.632, "beta": 110.34}, "sites": [["Zn", "2a", 0, 0, 0], ["V", "4i", 0.1958, 0, 0.6607], ["O", "4i", 0.0379, 0, 0.7276], ["O", "4i", 0.3059, 0, 0.4325], ["O", "4i", 0.3458, 0, 0.8888]], "relaxed_in": "r²SCAN", "starting_structure": "a calculated one from the Materials Project"}, "ground_state": {"method": "r²SCAN", "program": "our DFT code", "energy_above_hull_meV_per_atom": 4, "magnetic_order": "none"}, "repeats": [{"of": "the study of doping limits", "report": ["With r²SCAN, our DFT code recomputed the defects that set a limit in VASP, or come within 0.15 eV of that, on VASP's structures, with its own PAW files and elemental energies. The conditions of growth, the permittivity and HSE06's shift of the band edges weren't recomputed. Our DFT code's orbitals weren't examined, so VASP's runs decide which states count, and which of them move with a band edge. The larger supercell wasn't repeated, so our DFT code's energies are the first one's, with the changes that VASP found in the larger. VASP's values are in brackets. Counted from its band edge into the gap, the p-type limit is 1.81 eV (1.75) and the n-type limit is 0.71 eV (0.70)."], "run_times": {"this_calculation": ["Our DFT code, r²SCAN single point, 5 runs (1 k-point): from 19 s (72 atoms, charged cell) to 38 s (72 atoms, spin-polarised, charged cell) on 4 vCPUs (AMD EPYC), summing to 2.0 min.", "pydefect, finite-size charge corrections, 4 runs: 2 to 3 s each on 4 vCPUs, summing to 9 s.", "Together these used 8.7 vCPU-minutes."]}}], "notes_on_the_results": {"notes": ["Aligned by the mean electrostatic potential, HSE06's valence-band top lies 0.71 eV below r²SCAN's, and its conduction-band bottom 0.53 eV above r²SCAN's, whose gap is 2.58 eV with the supercell's settings. HSE06 can make a gap this wide too narrow, and both limits too hopeful. In our tests the limits were up to 0.7 eV too hopeful in main-group oxides and nitrides, and the gaps fell shortest in salts, while those of titanates and a tantalate were about right. The chemical potentials are bounded by the crystal's competing phases, calculated in our DFT code with r²SCAN at 0 K, and by O₂ at 1000 K and 1 bar, with free energies from CODATA and the NIST-JANAF tables. Any lower form of its own formula is ignored. These energies put the crystal 4 meV per atom above its competing phases of other formulas, which is within the functional's error, so it is taken as level with them, which narrows the chemical potentials' range or fixes them.", "With r²SCAN, VASP also relaxed the defects that come within 0.2 eV of setting a limit in a larger supercell, of 144 atoms whose images lie 12.6 Å apart, and corrected them likewise. That changed their energies by +0.05 eV for V on Zn (3+), +0.05 eV for V on Zn (2+, spin 1/2), −0.01 eV for the O vacancy (2+) and 0.00 eV for the Zn vacancy (2−). The results include those changes, while the structures and the other defects' energies are the first cell's. The first cell alone gave a p-type limit of 1.77 eV and an n-type limit of 0.70 eV. In our tests, doubling the cell once more moved such defects' pinning levels by 0.03 eV on average, either way, and by 0.16 at most.", "p-type limit: 1.75 eV, counted from the valence-band top into the gap. With the Fermi level there, V on Zn (3+) costs nothing. This is with chemical potentials, counted from the elements at 0 K, of −2.58 eV for Zn, −5.91 eV for V and −1.10 eV for O, in equilibrium with O₂ gas at 1000 K and 1 bar, solid Zn₂V₂O₇ from the Materials Project and solid V₂O₅ from our own calculations.", "In that growth, with the Fermi level at the valence-band top, the formation energies, in the order in which the donors would pin it, are −5.26 eV for V on Zn (3+), −3.43 eV for V on Zn (2+, spin 1/2), −3.33 eV for the O vacancy (2+), −7.72 eV for interstitial V (5+), −6.08 eV for interstitial V (4+, spin 1/2), −2.83 eV for interstitial Zn (2+), −5.62 eV for Zn on O (4+), −8.22 eV for V on O (6+, spin 1/2), −9.44 eV for V on O (7+), −6.32 eV for V on O (5+, spin 1), −3.54 eV for Zn on O (3+, spin 1/2), −4.50 eV for V on O (4+, spin 1/2), −1.07 eV for the O vacancy (+, spin 1/2), −2.47 eV for V on O (3+, spin 1), −0.33 eV for interstitial Zn (+, spin 1/2), −0.08 eV for V on O (2+, spin 5/2), −0.01 eV for Zn on O (2+), 2.32 eV for O on Zn (2+), 2.38 eV for Zn on O (+, spin 1/2), 2.94 eV for O on Zn (+, spin 1/2) and 3.54 eV for V on O (+, spin 2). V on Zn (3+) has 6 O at 1.64 to 2.38 Å, where Zn had 6 O at 1.96 to 2.21 Å, and lies 0.3 Å off the site.", "n-type limit: 0.70 eV, counted from the conduction-band bottom into the gap. With the Fermi level there, the Zn vacancy (2−) costs nothing. This is with chemical potentials, counted from the elements at 0 K, of −2.31 eV for Zn, −5.22 eV for V and −1.38 eV for O, in equilibrium with solid Zn₂V₂O₇ from the Materials Project, solid V₂O₅ from our own calculations and solid V₆O₁₃ from the Materials Project.", "In that growth, with the Fermi level at the conduction-band bottom, the formation energies, in the order in which the acceptors would pin it, are −1.40 eV for the Zn vacancy (2−), −1.50 eV for the V vacancy (5−), −0.45 eV for Zn on V (3−), 0.13 eV for the V vacancy (4−, spin 1/2), 0.45 eV for interstitial O (2−), 1.22 eV for Zn on V (2−, spin 1/2), 2.72 eV for O on Zn (4−), 2.31 eV for O on Zn (3−, spin 1/2), 2.09 eV for O on Zn (2−), 4.06 eV for O on V (3−), 2.22 eV for interstitial O (−, spin 1/2), 4.54 eV for O on V (2−, spin 1/2), 2.99 eV for O on Zn (−, spin 1/2) and 6.47 eV for O on V (−). Where a defect costs more at a greater charge, by these energies it never takes that charge with the Fermi level in the gap. For O on V (5−) there is only a rough estimate from PBEsol, by which it would pin the Fermi level later. Around the Zn vacancy (2−), its 6 nearest O (at first 1.96 to 2.21 Å away) move about 0.25 Å outwards.", "O on Zn (4+), O on Zn (3+) and O on V (+) are left out, since each doesn't hold that charge here, and takes electrons from the valence band or from distant atoms. O on V (7−), O on V (6−), Zn on O (2−), Zn on O (−), V on O (−), V on O (3−) and V on O (2−) are left out, since each doesn't hold that charge here, and gives electrons to the conduction band or to distant atoms. Whether a defect holds a charge was tested only in PBEsol or r²SCAN, so a state that is left out might be held with the Fermi level between r²SCAN's band edge and HSE06's. A hole or an electron in a wide orbital that is made of a band's own states is taken to move with that band's edge from r²SCAN to HSE06. The formation energies above include that change, which is 1.05 eV for O on Zn (4−) and 0.53 eV for O on Zn (3−, spin 1/2)."]}, "run_times": {"this_property": ["Our DFT code, r²SCAN single point (9 atoms, 108 k-points): 6 s on 4 vCPUs (AMD EPYC).", "Our DFT code, HSE06 single point with band energies (9 atoms, 108 k-points, bands at 6 k-points): 59 s on 16 vCPUs (AMD EPYC).", "Our DFT code, r²SCAN single point with band energies (9 atoms, 240 k-points, bands at 4 k-points): 9 s on 4 vCPUs (AMD EPYC).", "Our DFT code, r²SCAN DFPT Γ-point phonons, permittivity and Born charges with their ground state (9 atoms, 144 k-points, further k-points of its own for the field's response): 16 s on 16 vCPUs (AMD EPYC).", "pydefect, finite-size charge corrections, 182 runs: 1 to 5 s each on 4 vCPUs, summing to 7.1 min.", "Its runs, timed or not, include those on the perfect crystal, and any on an element, but not those behind its hull of competing phases."]}}